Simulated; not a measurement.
{"formula": "CdP4", "space_group": "P2_1/c", "property": "formation and cohesive energy", "units": {"formation energy": "eV per atom", "cohesive energy": "eV per atom"}, "notes": ["The measured volume is a single paper's, mostly at room temperature, and other papers' can differ from it by 1 or 2%.", "These energies are for 0 K, without zero-point motion, and without spin–orbit coupling unless their method names it.", "The starting structure is a measured one from the Crystallography Open Database, with 10 atoms in the primitive cell.", "A method without structure_from relaxed the crystal itself. Its time sums all of its runs on this crystal, with any search of magnetic orders. A method with structure_from starts from that ground state, whose runs its time leaves out, and so does one with relaxed_again_from, which then relaxes the crystal by its own method. Runs on elements and free atoms, which many crystals share, are mostly left out too. Machines differ, so like runs' times can differ severalfold. K-points are counted before symmetry."], "calculated": {"the local density approximation": [{"method": "LDA", "program": "our DFT code", "notes": ["Its PAW files were made for PBE, and in tests two programs' LDA formation energies typically differed by 0.01 eV per atom, and by 0.02 in oxides."], "values": {"formation energy": -0.078}, "volume_above_measured_percent": -5.5, "vCPU_hours": 0.13, "longest_run": "Our DFT code, LDA relaxation (10 atoms, 90 k-points, 7 steps): 40 s on 4 vCPUs (Intel Xeon)"}], "GGAs": [{"method": "AM05", "program": "VASP 6.6.1", "values": {"formation energy": -0.083}, "volume_above_measured_percent": -2.3}, {"method": "BLYP", "program": "our DFT code", "values": {"formation energy": -0.088}, "volume_above_measured_percent": 10.1, "vCPU_hours": 0.13, "longest_run": "Our DFT code, BLYP relaxation (10 atoms, 90 k-points, 8 steps): 50 s on 4 vCPUs (Intel Xeon)"}, {"method": "PBE", "program": "VASP 6.6.1", "values": {"formation energy": -0.097}, "volume_above_measured_percent": 2.1}, {"method": "PBE", "program": "our DFT code", "values": {"formation energy": -0.098}, "volume_above_measured_percent": 2.1, "vCPU_hours": 0.12, "longest_run": "Our DFT code, PBE relaxation (10 atoms, 90 k-points, 7 steps): 44 s on 4 vCPUs (Intel Xeon)"}, {"method": "PBEsol", "program": "our DFT code", "values": {"formation energy": -0.082}, "volume_above_measured_percent": -2.9, "vCPU_hours": 0.13, "longest_run": "Our DFT code, PBEsol relaxation (10 atoms, 90 k-points, 6 steps): 38 s on 4 vCPUs (Intel Xeon)"}, {"method": "PBEsol", "program": "VASP 6.6.1", "values": {"formation energy": -0.08}, "volume_above_measured_percent": -2.9}, {"method": "revPBE", "program": "our DFT code", "values": {"formation energy": -0.082}, "volume_above_measured_percent": 4.9, "vCPU_hours": 0.12, "longest_run": "Our DFT code, revPBE relaxation (10 atoms, 90 k-points, 6 steps): 38 s on 4 vCPUs (Intel Xeon)"}, {"method": "RPBE", "program": "our DFT code", "values": {"formation energy": -0.078}, "volume_above_measured_percent": 6.0, "vCPU_hours": 0.12, "longest_run": "Our DFT code, RPBE relaxation (10 atoms, 90 k-points, 6 steps): 39 s on 4 vCPUs (Intel Xeon)"}], "GGAs with dispersion forces": [{"method": "BEEF-vdW", "program": "VASP 6.6.1", "values": {"formation energy": -0.093}, "volume_above_measured_percent": 3.3}, {"method": "optB86b-vdW", "program": "VASP 6.6.1", "values": {"formation energy": -0.08}, "volume_above_measured_percent": -0.5}, {"method": "optB88-vdW", "program": "VASP 6.6.1", "values": {"formation energy": -0.093}, "volume_above_measured_percent": 1.7}, {"method": "PBE+D3", "program": "our DFT code", "values": {"formation energy": -0.082}, "volume_above_measured_percent": -3.0, "vCPU_hours": 0.11, "longest_run": "Our DFT code, PBE+D3 relaxation (10 atoms, 90 k-points, 6 steps): 22 s on 4 vCPUs (AMD EPYC)"}, {"method": "rev-vdW-DF2", "program": "VASP 6.6.1", "values": {"formation energy": -0.081}, "volume_above_measured_percent": -0.2}, {"method": "revPBE+D3", "program": "our DFT code", "values": {"formation energy": -0.051}, "volume_above_measured_percent": -5.7, "vCPU_hours": 0.12, "longest_run": "Our DFT code, revPBE+D3 relaxation (10 atoms, 90 k-points, 8 steps): 29 s on 4 vCPUs (AMD EPYC)"}, {"method": "rVV10", "program": "VASP 6.6.1", "values": {"formation energy": -0.094}, "volume_above_measured_percent": 3.4}, {"method": "vdW-DF-cx", "program": "VASP 6.6.1", "values": {"formation energy": -0.069}, "volume_above_measured_percent": -2.1}, {"method": "vdW-DF2", "program": "VASP 6.6.1", "values": {"formation energy": -0.087}, "volume_above_measured_percent": 11.2}, {"method": "vdW-DF3-opt2", "program": "VASP 6.6.1", "values": {"formation energy": -0.078}, "volume_above_measured_percent": -0.7}], "meta-GGAs": [{"method": "LAK", "program": "VASP 6.6.1", "values": {"formation energy": -0.18}, "volume_above_measured_percent": 4.4}, {"method": "MS2", "program": "VASP 6.6.1", "values": {"formation energy": -0.077}, "volume_above_measured_percent": -1.2}, {"method": "OFR2", "program": "VASP 6.6.1", "notes": ["In our tests this functional took one or more elements, which it isn't run on, to energies that seem too low by over 0.1 eV per atom. A compound could do the same."], "values": {"formation energy": -0.113}, "volume_above_measured_percent": -1.6}, {"method": "revTPSS", "program": "VASP 6.6.1", "notes": ["In our tests this functional took one or more elements, which it isn't run on, to energies that seem too low by over 0.1 eV per atom. A compound could do the same."], "values": {"formation energy": -0.05}, "volume_above_measured_percent": -0.8}, {"method": "r²SCAN", "program": "our DFT code", "values": {"formation energy": -0.142, "cohesive energy": 3.06}, "volume_above_measured_percent": 0.1, "vCPU_hours": 0.19, "longest_run": "Our DFT code, r²SCAN single point (10 atoms, 48 k-points, spin-polarised): 26 s on 4 vCPUs (Intel Xeon)"}, {"method": "r²SCAN", "program": "VASP 6.6.1", "values": {"formation energy": -0.141, "cohesive energy": 3.07}, "volume_above_measured_percent": -0.1}, {"method": "r²SCAN", "program": "ABINIT 10.8.3", "values": {"formation energy": -0.143}, "volume_above_measured_percent": 0.2}, {"method": "r²SCAN+D3", "program": "our DFT code", "values": {"formation energy": -0.142}, "volume_above_measured_percent": -1.9, "vCPU_hours": 0.18, "longest_run": "Our DFT code, r²SCAN+D3 single point (10 atoms, 192 k-points): 23 s on 4 vCPUs (Intel Xeon)"}, {"method": "r²SCAN+D4", "program": "our DFT code", "values": {"formation energy": -0.144}, "volume_above_measured_percent": -1.4, "vCPU_hours": 0.17, "longest_run": "Our DFT code, r²SCAN+D4 single point (10 atoms, 48 k-points, spin-polarised): 19 s on 4 vCPUs (AMD EPYC)"}, {"method": "r²SCAN+rVV10", "program": "our DFT code", "values": {"formation energy": -0.136, "cohesive energy": 3.24}, "volume_above_measured_percent": -1.3, "vCPU_hours": 0.26, "longest_run": "Our DFT code, r²SCAN+rVV10 single point (10 atoms, 48 k-points, spin-polarised): 42 s on 4 vCPUs (Intel Xeon)"}, {"method": "r²SCAN-L", "program": "VASP 6.6.1", "notes": ["In our tests this functional took one or more elements, which it isn't run on, to energies that seem too low by over 0.1 eV per atom. A compound could do the same."], "values": {"formation energy": -0.128}, "volume_above_measured_percent": 0.4}, {"method": "SCAN", "program": "VASP 6.6.1", "values": {"formation energy": -0.123}, "volume_above_measured_percent": -0.7}], "hybrid functionals": [{"method": "B3LYP", "program": "our DFT code", "values": {"formation energy": -0.125}, "volume_above_measured_percent": 5.9, "vCPU_hours": 2.8, "longest_run": "Our DFT code, B3LYP relaxation (10 atoms, 48 k-points, 7 steps): 8.3 min on 16 vCPUs (Intel Xeon)"}, {"method": "HSE06", "program": "our DFT code", "values": {"formation energy": -0.127}, "volume_above_measured_percent": 0.0, "vCPU_hours": 0.95, "longest_run": "Our DFT code, HSE06 relaxation (10 atoms, 48 k-points, 4 steps): 98 s on 16 vCPUs (AMD EPYC)"}, {"method": "HSE06", "program": "VASP 6.6.1", "values": {"formation energy": -0.127}, "volume_above_measured_percent": -0.1}, {"method": "HSE06+D3", "program": "our DFT code", "values": {"formation energy": -0.115}, "volume_above_measured_percent": -4.9, "vCPU_hours": 1.4, "longest_run": "Our DFT code, HSE06+D3 relaxation (10 atoms, 48 k-points, 5 steps): 3.2 min on 16 vCPUs (Intel Xeon)"}, {"method": "HSEsol", "program": "our DFT code", "values": {"formation energy": -0.119}, "volume_above_measured_percent": -3.1, "vCPU_hours": 1.4, "longest_run": "Our DFT code, HSEsol single point with band energies (10 atoms, 72 k-points, bands at 3 k-points): 2.6 min on 16 vCPUs (Intel Xeon)"}, {"method": "PBE0", "program": "our DFT code", "values": {"formation energy": -0.129}, "volume_above_measured_percent": -0.2, "vCPU_hours": 1.4, "longest_run": "Our DFT code, PBE0 relaxation (10 atoms, 48 k-points, 4 steps): 2.8 min on 16 vCPUs (AMD EPYC)"}, {"method": "r²SCAN0", "program": "our DFT code", "values": {"formation energy": -0.159}, "volume_above_measured_percent": -0.9, "vCPU_hours": 1.3, "longest_run": "Our DFT code, r²SCAN0 relaxation (10 atoms, 48 k-points, 4 steps): 2.5 min on 16 vCPUs (AMD EPYC)"}, {"method": "r²SCANh", "program": "our DFT code", "values": {"formation energy": -0.149}, "volume_above_measured_percent": -0.3, "vCPU_hours": 1.1, "longest_run": "Our DFT code, r²SCANh single point with band energies (10 atoms, 72 k-points, bands at 6 k-points): 89 s on 16 vCPUs (AMD EPYC)"}]}, "notes_on_the_results": {"notes_on_several_methods": [{"methods": "all", "note": "Its formation energy is from hcp Cd (space group P6_3/mmc) and black P (space group Cmce; measured enthalpies usually start from red P or else from white P, which lies higher)."}]}}